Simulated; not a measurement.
{"formula": "Ta2Nb4Si3C3", "space_group": "C2/c", "property": "Bader charges", "method": {"name": "r²SCAN, with Bader's analysis of the density", "program": "our DFT code", "known_error": "In our tests on over 100 crystals, our DFT code's and VASP's mean charges of an element differed by 0.01 e in the median, and by about 0.3 e at most, in perchlorates, where our DFT code's match a calculation with all the electrons."}, "notes": ["A Bader charge is not an oxidation state: in a salt it's usually smaller, and in an alloy it also counts how the atoms share the space.", "Our own script averages the atoms' charges, and gives any maximum of the density on a bond between two like atoms of a non-metal or metalloid to those atoms.", "Electrons between the atoms, as in an electride, count as an atom's unless the density has a maximum there.", "The values leave out spin–orbit coupling."], "values": {"mean_charges_e": {"Ta": 1.47, "Nb": 1.35, "Si": -0.91, "C": -1.87}, "mean_basin_volumes_Å3": {"Ta": 12.9, "Nb": 12.8, "Si": 18.3, "C": 11.4}}, "structure": {"cell": {"a": 9.668, "b": 5.584, "c": 12.731, "beta": 104.66}, "sites": [["Ta", "8f", 0.0522, 0.0842, 0.9041], ["Nb", "8f", 0.1158, 0.4181, 0.0976], ["Nb", "8f", 0.2167, 0.4158, 0.4025], ["Si", "4e", 0, 0.5854, 0.25], ["Si", "8f", 0.1655, 0.0823, 0.2498], ["C", "4c", 0.25, 0.25, 0], ["C", "8f", 0.0821, 0.2464, 0.5]], "relaxed_in": "r²SCAN", "starting_structure": "a calculated one from the Open Quantum Materials Database"}, "ground_state": {"method": "r²SCAN", "program": "our DFT code", "energy_above_hull_meV_per_atom": 83, "magnetic_order": "none"}, "run_times": {"this_property": ["Our DFT code, r²SCAN single point with Bader charges (24 atoms, 288 k-points): 53 s on 16 vCPUs (Intel Xeon)."]}}